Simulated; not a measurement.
{"fragment": "NiCl2", "formula": "NiCl2", "covered_by": "I*, 6 in the cell, or 5.2 a nm²", "face": "NiSi(111)", "about": "Part of a network of reactions for the thermal atomic layer deposition of NiSi on itself. The slab was cut from the crystal at rev-vdW-DF2's lattice (a = 5.156, b = 3.364, c = 5.600 Å), and is 8.2 Å thick, with its lowest 57% of atoms held and Ni and Si outermost. In rev-vdW-DF2 it had the lowest surface energy, by only 1 to 3%, of 39 endings of 9 low-index faces that aren't polar, each in its smallest cell, at chemical potentials midway between those of the film's equilibria with its two neighbouring solids. In rev-vdW-DF2's tests of this slab with Cl, CO and an adatom, a finer k-mesh than the energies' moved an energy of adsorption by up to 0.01 eV (0.8%), a wider cell (where the site was the same) by 0.009 eV (0.7%), and more held layers by 0.03 eV (2.3%), where the percentages are of those energies' mean size.", "method": "Plane-wave PAW DFT in our DFT code. rev-vdW-DF2 made the structures and vibrations, from starts that learned potentials proposed, and r²SCAN+rVV10, optB88-vdW and RPBE are single points on those structures. optB88-vdW is close kin to rev-vdW-DF2, so their agreement shows little. RPBE has no dispersion, so it binds large fragments too weakly, to the slab and to each other. A star marks what is adsorbed. Energies are electronic, with no zero-point energy unless they say so. PET-MAD ran with D3 dispersion. The slab is Ni42Si48, with its lowest 51 atoms held, in a cell of 1.16 nm² by 25 Å, with a dipole correction. Its k-mesh is 2×2 shifted for structures and 3×3 shifted for energies, which are extrapolated from a Gaussian smearing of 0.2 eV. Each energy had a search for lower electronic states. rev-vdW-DF2's also tested for a magnet, and the other methods have spin only where it found one. In a bond or a structure the slab's atoms are marked (s) and the layer's (l), and z is from the slab's highest atom under the layer alone. Atoms count as bonded within 1.22 times the sum of their covalent radii plus 0.1 Å, and hollows of different stacking aren't told apart. Wavenumbers are with the slab held still, so by the reduced mass the stretch of a bond to one of its atoms is too low, by up to about half where that atom is much the lighter. The layer is held still too, so the stretch of a heavy atom's bond to one of its light atoms can be several times too low. The layer's copies are spectators, and whatever the equation names is added to them. Every structure has that same count, which stay whole on the slab but are arranged anew, and its energy is taken against the layer alone, as its own search arranged it, which needn't be the lowest way. What is added can squeeze the spectators into the rest of a small cell, which can cost more than on a wide face at this coverage. Only a metal atom that is added, bare or in a complex, may bond to spectators, and not if one of its ligands is their like. Any other bond to one counts as another species, and so as another step. Whether such a layer would form, or last at a process's temperature, isn't tested here.", "the_layer_alone_in_rev-vdW-DF2": {"copies_by_their_bonds": {"I to 1 Si": 4, "I to 1 Ni and 1 Si": 2}}, "known_errors": ["Against 9 binding energies of H, O and small molecules on Ru, Rh and Ir, derived from measurements, the mean absolute error was 0.33 eV (29% of the mean size) in rev-vdW-DF2, 0.49 (43%) in r²SCAN+rVV10, 0.33 (29%) in optB88-vdW and 0.29 (25%) in RPBE. In rev-vdW-DF2, all of them were too strong. RPBE's error is mostly that of NH₃ and two alkanes, which it binds too weakly or not at all. In rev-vdW-DF2, 7 differences between them of over 0.2 eV (0.61 on average) were 25% off, and 100% had the right sign. So rev-vdW-DF2 missed our pass mark (0.2 eV and 25%, with differences under 50% off and 85% right in sign). Trends between faces are barely tested. No measured case had a halogen, a precursor or a large ligand, or was on Mo or a compound.", "In all 26 whole reactions that were checked against tabulated enthalpies (of metal halides, carbonyls and RuO₄), all four methods put the way from the gaseous precursor to the film too far uphill, by a mean 1.6 to 1.9 eV a molecule (47% to 57% of the mean size). Their spread doesn't show this error, and how it's shared among the steps is unknown.", "That check is of clean faces. Among spectators only two values were checked, water's binding among O on Ru and CO's barrier to burning among O on Rh (with 0.44 of a layer, against the measured 0.5), and the mean absolute error was 0.18 eV (20% of the mean size) in rev-vdW-DF2, 0.33 (37%) in r²SCAN+rVV10, 0.18 (21%) in optB88-vdW and 0.27 (30%) in RPBE. These are too few for a pass.", "A lower arrangement may exist. A fragment that is no step's reactant has seldom had such a start.", "Of 161 random states and tops on covered faces, a search twice as long from another seed found one lower by over 0.1 eV for 29 (18%), by 1.12 eV at most, and only a higher one for 25. It found one for 1 of the 2 that had none.", "In 14 random cases with no spin in the narrower cells, VASP's r²SCAN+rVV10 gave the saddles' heights over their two ends within 0.008 eV of this program's on average (1.0% of their mean size), and 0.04 eV at worst."], "search": "The learned potential PET-MAD relaxed 56 starts, and then 32 changes to the lowest. The starts brought the free molecule down onto the layer or into a hole in it, or took its poses from the clean face, so a lower form may lie behind a barrier. Some were set aside, as it broke up (10 starts). Another learned potential relaxed the lowest again. DFT relaxed 4 of the proposed structures.", "reaction": "NiCl2(g) → NiCl2*", "its_energy_eV": {"covered": {"rev-vdW-DF2": -2.92, "r²SCAN+rVV10": -2.72, "optB88-vdW": -2.74, "RPBE": -1.17, "range": "1.75 eV, 73% of their mean size (0.20 eV without RPBE)", "signs": "agree"}, "clean": {"rev-vdW-DF2": -4.15, "r²SCAN+rVV10": -4.05, "optB88-vdW": -4.03, "RPBE": -2.95}}, "rise_from_the_clean_face_eV": {"rev-vdW-DF2": 1.22, "r²SCAN+rVV10": 1.34, "optB88-vdW": 1.29, "RPBE": 1.78, "range": "0.56 eV, 40% of their mean size (0.12 eV without RPBE)", "signs": "agree"}, "in_rev-vdW-DF2": {"bonded": "Ni to 2 Ni and 3 Si; Cl to 1 Ni; Cl to 1 Si", "bonded_on_the_clean_face": "Ni to 2 Ni and 3 Si; Cl to 1 Ni; Cl to 1 Si", "bonds_to_the_slab_Å": {"Ni1–Si(s)": [2.25, 2.27, 2.47], "Ni1–Ni(s)": [2.52, 2.67], "Cl2–Ni(s)": [2.37], "Cl3–Si(s)": [2.17]}, "own_bonds_Å": {"Ni1–Cl2": 2.24, "Ni1–Cl3": 2.42}, "bader_charge_e": -1.14, "bader_charges_e": {"Ni1": 0.03, "Cl2": -0.49, "Cl3": -0.68}, "work_function_eV": {"the_layer_alone": 4.92, "with_it": 4.87}, "to_the_nearest_spectators_Å": ["Cl2–I(l) 3.37", "Cl3–I(l) 3.57", "Ni1–I(l) 3.62"], "structure_Å": "Ni1 0.00 0.00 0.58; Cl2 -1.70 0.08 2.03; Cl3 1.80 -0.65 2.06; Ni(s) 1.27 0.76 -1.47; Si(s) -0.78 1.68 -0.71; Si(s) -1.13 -1.73 -0.37; Ni(s) -2.55 0.12 -0.18; Si(s) 2.22 -0.87 -0.06; I(l) -3.67 2.78 2.47; I(l) 3.22 2.62 2.15; I(l) -0.58 -3.29 1.97"}, "doubts": ["Some of these results are doubtful; see the notes after them."], "notes_on_the_results": {"doubts": ["On PET-MAD 10 of 56 starts of NiCl2* broke up, so it may split where it reaches the slab, as most of those starts put it in a ready hole in the layer. Its state is only the lowest that stayed whole.", "On PET-MAD 30 of 112 starts of NiCl2* on the clean face broke up, so it may split as it lands. Its state is only the lowest that stayed whole."]}, "run_times": ["a search for a fragment's layers with the learned potential PET-MAD (102 atoms): 2,554 s on 16 vCPUs (AMD EPYC).", "anneals by molecular dynamics, and relaxations with a learned potential, and not DFT (96 atoms): 101 s on one shared H100.", "relaxations with a learned potential, and not DFT, 2 runs (96 to 99 atoms): 1 to 2 s each on one shared H100.", "rev-vdW-DF2 relaxation of a slab in our DFT code, 9 runs (96 to 99 atoms): 73 to 227 s each on 16 vCPUs (AMD EPYC, Intel Xeon).", "rev-vdW-DF2 single point on a slab in our DFT code, with a search for lower electronic states, 7 runs (96 to 99 atoms): 45 to 766 s each on 16 vCPUs (AMD EPYC, Intel Xeon).", "a search for a fragment's poses with the learned potential PET-MAD (93 atoms): 832 s on 16 vCPUs (AMD EPYC).", "a search for a fragment's poses among spectators with the learned potential PET-MAD (99 atoms): 822 s on 16 vCPUs (AMD EPYC).", "r²SCAN+rVV10 single point on a slab in our DFT code, with a search for lower electronic states, 4 runs (96 to 99 atoms): 176 to 534 s each on 16 vCPUs (AMD EPYC, Intel Xeon).", "optB88-vdW single point on a slab in our DFT code, with a search for lower electronic states, 4 runs (96 to 99 atoms): 64 to 404 s each on 16 vCPUs (AMD EPYC, Intel Xeon).", "RPBE single point on a slab in our DFT code, with a search for lower electronic states, 4 runs (96 to 99 atoms): 51 to 335 s each on 16 vCPUs (AMD EPYC, Intel Xeon).", "rev-vdW-DF2 force constants of an adsorbate by finite differences in our DFT code (99 atoms): 813 s on 16 vCPUs (Intel Xeon).", "rev-vdW-DF2 relaxation with a molecule's height held in our DFT code, with the learned potential PET-MAD choosing the steps (99 atoms): 796 s on 16 vCPUs (AMD EPYC)."]}